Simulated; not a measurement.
{"formula": "Ba3MnGe2O8", "space_group": "P-3m1", "property": "band gap and magnetic moments under pressure", "method": {"name": "r²SCAN+U (U = 1.7 eV on Mn), from cells of slightly less and more volume with the shape and atoms relaxed, at 0 K", "program": "dft", "known_error": "In our tests of r²SCAN on nine mostly stiff crystals without moments, the gap's dE/d ln V was on average 1.0 eV from the measured one and its dE/dP 7 meV per GPa, though a soft crystal's error per GPa can be many times that, and those tests say nothing of a magnet's slopes."}, "notes": ["The remaining notes are on the crystal's structure and ground state.", "In our tests on oxides of divalent Mn or Ni, the gap in r²SCAN with a U was mostly too narrow, by up to 1.8 eV.", "r²SCAN+U can choose the wrong magnetic order, or give one to a crystal that really has none."], "caution": "Some of these results are doubtful; see the notes after them.", "values": {"gap_slope_with_pressure_meV_per_GPa": 1.8, "gap_slope_with_log_volume_eV": -0.17, "least_direct_gap_slope_with_log_volume_eV": 0.16, "log_moment_slope_with_log_volume": 0.02, "hydrostatic_bulk_modulus_GPa": 91.2}, "structure": {"cell": {"a": 5.784, "c": 7.429}, "sites": [["Ba", "1a", 0, 0, 0], ["Ba", "2d", "1/3", "2/3", 0.3419], ["Mn", "1b", 0, 0, 0.5], ["Ge", "2d", "1/3", "2/3", 0.779], ["O", "2d", "1/3", "2/3", 0.0103], ["O", "6i", 0.1707, 0.8293, 0.6846]], "relaxed_in": "r²SCAN+U (U = 1.7 eV on Mn)", "starting_structure": "a calculated one from the Alexandria database"}, "ground_state": {"method": "r²SCAN+U", "program": "dft", "energy_above_hull_meV_per_atom": 4, "band_gap_eV": 3.57, "magnetic_order": "antiferromagnetic"}, "notes_on_the_results": {"notes": ["With 2% less and more volume (steps of 0.02 in ln V), and the shape and atoms relaxed, in the same magnetic order, the pressure changes by +1.90 and −1.74 GPa, which is a bulk modulus of 91.2 GPa. Each 1% of volume changes a by 0.37% and c by 0.26%.", "The r²SCAN+U gap changes by +1 meV when squeezed and by −6 meV when stretched, so dE/d ln V is −0.17 eV and dE/dP is 1.8 meV per GPa. The two sides differ, so that slope is rough.", "The least direct gap changes by −4 meV when squeezed and by +3 meV when stretched, so its dE/d ln V is 0.16 eV and its dE/dP is −1.8 meV per GPa.", "The integral of the spin density's size, which is 0.36 μB per atom, changes by −0.05% when squeezed and by +0.05% when stretched, so d ln m/d ln V is 0.02.", "A slope of under 1 eV in the volume is within the method's error, so even its sign is unsure."]}, "run_times": {"this_property": ["r²SCAN+U relaxation in a fixed cell, 7 runs (28 atoms, 108 k-points, spin-polarised): from 42 s (2 steps) to 95 s (4 steps) on 16 vCPUs (AMD EPYC), summing to 8.8 min.", "r²SCAN+U single point with band energies, 3 runs (28 atoms, 108 k-points, spin-polarised): from 50 s (bands at 49 k-points) to 57 s (bands at 50 k-points) on 16 vCPUs (AMD EPYC), summing to 2.6 min.", "Together these used 3.0 vCPU-hours."]}}